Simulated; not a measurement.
{"material": "amorphous SiO₂/largely crystalline HfO₂ with an oxide layer of 75% C and 25% Al", "family": "dipole layers between amorphous silica and largely crystalline hafnia", "design": {"dopant": "C", "codopant": "Al", "share": 25}, "added_cations_1e14_per_cm2": {"Al": 1.81, "C": 5.44}, "method": "Learned potentials made this structure. NEP89 quenched the two films, and PET-MAD relaxed them, and then, with every mass set to 25 u, melted the middle of the stack at 5000 K, held it at 3200 K for 4.5 ps, cooled it to 1400 K in 9 ps and then to 100 K, and relaxed it. r²SCAN at 500 eV (PAW, Γ point, dipole correction) then relaxed it for up to 12 steps, towards 0.12 eV/Å. Atoms tagged 0 stayed where the potentials put them, and those tagged 2 moved as one body. The undoped stacks' and crystalline oxides' values were calculated beforehand in the DFT code, with the same PAW files. A threshold shift is the vacuum step of a blank, which is the same stack with a layer of HfO₂, less this stack's. In trials with C alone, no chain of bonds joined the silica to the hafnia in 12 of 16 cells. The shift of such a cell is that of two separate faces with the oxide between them, and not of a bonded gate stack. About half of the carbon was free CO₂.", "check_against_measurements": "This method missed its check: for six elements, differences between mean shifts were 0.32 V off, where 0.25 was allowed and predicting no change gives 0.44. That supports a large change's direction, and not its size. The other quantities are unchecked. Measured with Al alone, in other stacks: +40 mV for each 10¹⁴/cm² (Suarez-Segovia et al., IEEE Electron Device Letters), and +0.12 V for 0.56 nm of its oxide (Zheng et al., IEEE Transactions on Electron Devices, 2022). No measured shift was compared for C.", "limits": "There is no silicon channel, gate metal or fixed charge, and the layer was put at the interface by hand. The potentials have no explicit long-range electrostatics. PET-MAD's energies favour large dipoles more than r²SCAN's do, so it probably exaggerates differences between layers. The slab's free faces can set its gap. The melt's height is fixed by an assumed volume for each oxide, which the added thickness mostly repeats.", "note": "This is one small glass. Its step scatters from glass to glass by 0.6 to 1.2 V, depending on the layer, so only the mean of many is a prediction. A state's shares are as the DFT code divides it among the atoms, and another division would give other shares.", "zero_of_the_shifts": "The blank only adds HfO₂ to HfO₂, which should shift nothing, yet its vacuum step lies 0.26 ± 0.05 V from that of the stack with no layer, for an unknown cause. So the zero of these shifts is unsure by about that much, and those from the blank were mostly more negative than the measured ones.", "threshold_shift_of_all_cells_V": {"mean": -0.354, "standard_error": 0.119, "cells": 121, "mean_from_the_stack_with_no_layer": -0.088}, "r2SCAN": {"vacuum_step_hafnia_less_silica_eV": -3.009, "slab_gap_eV": 3.225, "highest_filled_state_shares": {"O": 0.96, "Si": 0.03, "Hf": 0.0, "C": 0.0, "Al": 0.01}, "lowest_empty_state_shares": {"O": 0.39, "Si": 0.0, "Hf": 0.61, "C": 0.0, "Al": 0.0}, "threshold_shift_V": 1.993, "largest_force_left_eV_per_angstrom": 0.477, "dopants": {"Al": {"effective_coordination_number": 3.82, "oxygen_bond_angstrom": 1.747, "share_of_its_oxygens_on_Si": 0.38, "share_of_its_oxygens_on_Hf": 0.38}, "C": {"effective_coordination_number": 2.4, "oxygen_bond_angstrom": 1.218, "share_of_its_oxygens_on_Si": 0.0, "share_of_its_oxygens_on_Hf": 0.47}}, "Si_O_Si_bridges": 46, "oxygens_on_one_Si": 4, "O_O_bonds": 0}, "structure_from_the_learned_potentials": {"cell_angstrom": [10.5, 10.5, 30.0], "elements": "O Si O O O Si Si Si Si O O Si O O O O Si O O O O O O Si O Si O O O O O Si O O O O Si O O Si O O Si O Si Si O O O Si Si Si Si O Si Si O Si O O O Si Si O O O O O O O O O O Hf O O O Hf Hf Hf O O O Hf O O O O Hf Hf Hf Hf O Hf Hf O O O O O Hf Hf O O O Hf Hf Hf O O O O O O O Hf O O O O O O O Hf O O Hf Hf Hf O O Hf O O O O Hf O O O O O O Hf O C O O O Al O O C C O O O C O O Al C O C O O O", "tags": "10011101111111000001100011010111011110101011100001010001110100000111000122221112212121111111212211222121222122221112111221121212211122112211221211111111111111111111111", "positions_angstrom": [[4.906, 9.363, 12.645], [4.524, 10.298, 5.922], [1.972, 4.996, 6.468], [3.18, 0.225, 9.652], [2.245, 5.349, 10.996], [4.962, 0.483, 12.716], [3.104, 3.962, 7.039], [0.246, 8.231, 11.624], [4.868, 8.33, 11.401], [1.051, 8.634, 10.216], [2.706, 9.494, 15.71], [9.974, 0.485, 11.247], [2.913, 2.832, 10.376], [7.429, 2.566, 10.121], [4.598, 0.019, 7.56], [3.506, 0.895, 5.259], [0.924, 6.164, 6.934], [7.426, 4.479, 6.316], [9.435, 8.549, 8.632], [1.146, 7.352, 12.606], [6.262, 0.779, 11.752], [1.912, 10.171, 6.864], [0.801, 6.593, 8.503], [9.848, 1.529, 6.267], [10.1, 9.615, 12.147], [6.079, 3.835, 13.791], [3.828, 8.836, 5.698], [1.199, 2.169, 17.24], [4.62, 3.964, 6.371], [5.137, 1.069, 14.229], [4.735, 4.838, 10.91], [0.006, 7.651, 9.411], [3.237, 8.404, 8.217], [9.57, 1.803, 16.702], [6.255, 5.352, 13.202], [3.447, 7.591, 11.422], [2.638, 1.271, 10.773], [7.57, 10.186, 7.516], [6.715, 3.13, 15.132], [2.565, 8.672, 6.742], [8.933, 1.488, 12.021], [9.697, 3.078, 6.673], [5.936, 1.716, 15.51], [6.007, 7.214, 11.499], [6.028, 5.615, 11.601], [2.15, 1.126, 6.142], [9.974, 0.565, 7.58], [9.91, 5.659, 6.55], [6.497, 2.114, 6.903], [3.314, 4.402, 10.177], [7.138, 0.727, 6.332], [7.402, 1.925, 11.621], [8.919, 4.444, 7.021], [8.658, 4.427, 8.64], [4.135, 9.626, 8.845], [7.361, 4.079, 9.54], [5.146, 9.046, 9.941], [2.486, 6.506, 12.164], [6.092, 4.233, 8.518], [0.997, 1.085, 11.022], [2.488, 2.455, 7.038], [8.942, 10.105, 8.398], [6.124, 3.7, 6.974], [1.508, 7.546, 6.26], [8.492, 1.073, 5.487], [7.298, 5.136, 10.731], [9.076, 0.195, 9.902], [9.764, 7.17, 10.798], [3.309, 4.565, 8.504], [6.03, 0.002, 5.386], [0.724, 1.404, 5.41], [6.826, 3.04, 12.606], [3.602, 2.659, 22.923], [5.352, 3.775, 23.204], [0.105, 5.185, 22.722], [5.345, 5.146, 24.673], [5.075, 6.464, 20.595], [7.121, 0.126, 20.551], [6.822, 5.289, 20.633], [7.104, 1.192, 24.314], [7.102, 10.436, 22.732], [10.234, 1.354, 18.731], [1.851, 10.396, 24.686], [5.411, 2.672, 18.745], [7.099, 7.909, 22.915], [7.397, 6.879, 19.554], [1.809, 9.231, 21.144], [7.002, 9.338, 19.035], [1.68, 7.809, 19.584], [3.576, 10.408, 20.623], [0.355, 5.207, 20.621], [1.974, 4.074, 17.798], [3.59, 5.186, 22.722], [8.834, 2.885, 19.507], [8.855, 3.774, 23.207], [8.848, 5.149, 24.674], [2.029, 1.094, 20.304], [5.276, 3.961, 21.043], [8.857, 10.396, 24.684], [5.352, 10.397, 24.687], [5.349, 9.027, 23.214], [3.476, 5.11, 20.571], [3.599, 10.435, 22.73], [7.477, 1.443, 18.666], [0.104, 2.659, 22.925], [3.595, 6.437, 24.308], [1.852, 3.776, 23.211], [0.27, 0.215, 20.575], [0.104, 10.437, 22.726], [0.098, 7.911, 22.918], [5.356, 2.339, 24.733], [1.844, 7.59, 24.737], [8.822, 4.323, 21.021], [4.936, 6.158, 18.019], [7.047, 0.634, 15.893], [3.603, 1.19, 24.314], [5.369, 8.054, 17.085], [1.996, 6.574, 21.142], [2.089, 5.747, 18.941], [1.855, 2.339, 24.741], [5.35, 7.587, 24.736], [10.226, 6.907, 19.803], [7.05, 3.92, 19.101], [7.097, 6.44, 24.303], [10.496, 3.947, 19.033], [7.095, 5.185, 22.718], [5.496, 7.941, 19.22], [8.85, 9.027, 23.21], [0.104, 1.188, 24.314], [3.643, 3.638, 18.926], [4.76, 6.352, 15.76], [8.869, 8.268, 19.085], [7.106, 2.66, 22.92], [8.845, 7.589, 24.735], [5.457, 9.299, 21.073], [8.908, 1.433, 20.868], [1.848, 9.027, 23.211], [3.597, 7.91, 22.924], [0.278, 9.279, 19.171], [1.884, 3.942, 21.13], [1.849, 5.147, 24.684], [8.853, 2.34, 24.741], [8.784, 9.336, 20.96], [0.098, 6.441, 24.307], [1.231, 0.986, 14.288], [9.813, 5.172, 15.794], [8.971, 5.263, 15.023], [3.544, 1.036, 12.118], [9.841, 8.925, 15.433], [8.146, 0.71, 17.152], [9.317, 7.54, 17.159], [4.515, 3.758, 14.128], [9.401, 8.673, 16.514], [2.297, 8.717, 16.439], [3.035, 5.985, 13.552], [1.894, 7.917, 17.201], [8.927, 9.654, 17.388], [5.01, 6.824, 16.902], [5.118, 2.055, 16.917], [3.556, 8.812, 19.29], [3.722, 5.12, 14.853], [0.052, 1.76, 17.524], [0.151, 5.056, 16.598], [1.06, 2.118, 14.125], [5.181, 1.151, 20.039], [0.876, 3.254, 13.973], [2.749, 4.541, 16.177]]}, "structure_after_r2SCAN": {"cell_angstrom": [10.5, 10.5, 30.0], "elements": "O Si O O O Si Si Si Si O O Si O O O O Si O O O O O O Si O Si O O O O O Si O O O O Si O O Si O O Si O Si Si O O O Si Si Si Si O Si Si O Si O O O Si Si O O O O O O O O O O Hf O O O Hf Hf Hf O O O Hf O O O O Hf Hf Hf Hf O Hf Hf O O O O O Hf Hf O O O Hf Hf Hf O O O O O O O Hf O O O O O O O Hf O O Hf Hf Hf O O Hf O O O O Hf O O O O O O Hf O C O O O Al O O C C O O O C O O Al C O C O O O", "tags": "10011101111111000001100011010111011110101011100001010001110100000111000122221112212121111111212211222121222122221112111221121212211122112211221211111111111111111111111", "positions_angstrom": [[4.938, 9.28, 12.588], [4.524, 10.298, 5.922], [1.972, 4.996, 6.468], [3.171, 0.206, 9.631], [2.208, 5.302, 10.949], [4.988, 0.392, 12.593], [3.104, 3.962, 7.039], [0.248, 8.193, 11.619], [4.876, 8.244, 11.355], [1.053, 8.611, 10.223], [2.749, 8.623, 15.124], [9.998, 0.433, 11.236], [2.916, 2.799, 10.359], [7.463, 2.518, 10.068], [4.598, 0.019, 7.56], [3.506, 0.895, 5.259], [0.924, 6.164, 6.934], [7.426, 4.479, 6.316], [9.435, 8.549, 8.632], [1.157, 7.314, 12.592], [6.27, 0.732, 11.63], [1.912, 10.171, 6.864], [0.801, 6.593, 8.503], [9.848, 1.529, 6.267], [10.12, 9.579, 12.16], [6.056, 3.691, 13.686], [3.828, 8.836, 5.698], [1.464, 1.389, 17.041], [4.62, 3.964, 6.371], [5.2, 0.902, 14.117], [4.714, 4.794, 10.902], [-0.001, 7.645, 9.405], [3.237, 8.404, 8.217], [9.846, 1.047, 16.43], [6.227, 5.235, 13.181], [3.466, 7.491, 11.437], [2.638, 1.245, 10.744], [7.57, 10.186, 7.516], [6.591, 3.031, 15.104], [2.565, 8.672, 6.742], [8.96, 1.428, 12.014], [9.697, 3.078, 6.673], [6.082, 1.478, 15.339], [6.025, 7.142, 11.474], [6.016, 5.545, 11.586], [2.15, 1.126, 6.142], [9.974, 0.565, 7.58], [9.91, 5.659, 6.55], [6.497, 2.114, 6.903], [3.3, 4.368, 10.153], [7.138, 0.727, 6.332], [7.449, 1.849, 11.549], [8.919, 4.444, 7.021], [8.658, 4.427, 8.64], [4.135, 9.626, 8.845], [7.368, 4.041, 9.518], [5.139, 9.0, 9.924], [2.454, 6.426, 12.128], [6.092, 4.233, 8.518], [1.012, 1.043, 11.02], [2.488, 2.455, 7.038], [8.942, 10.105, 8.398], [6.124, 3.7, 6.974], [1.508, 7.546, 6.26], [8.492, 1.073, 5.487], [7.295, 5.05, 10.75], [9.08, 0.17, 9.909], [9.757, 7.154, 10.792], [3.309, 4.565, 8.504], [6.03, 0.002, 5.386], [0.724, 1.404, 5.41], [6.949, 2.93, 12.606], [3.786, 1.944, 22.605], [5.536, 3.06, 22.887], [0.289, 4.47, 22.405], [5.53, 4.431, 24.356], [5.299, 5.76, 20.38], [7.315, -0.549, 20.249], [7.031, 4.592, 20.324], [7.289, 0.477, 23.996], [7.287, 9.721, 22.414], [10.431, 0.635, 18.489], [2.035, 9.681, 24.368], [5.577, 2.044, 18.607], [7.284, 7.194, 22.597], [7.573, 6.174, 19.237], [1.957, 8.522, 20.82], [7.187, 8.643, 18.783], [1.837, 7.128, 19.228], [3.734, 9.715, 20.317], [0.536, 4.528, 20.295], [2.099, 3.358, 17.537], [3.774, 4.471, 22.405], [9.021, 2.176, 19.189], [9.04, 3.059, 22.889], [9.033, 4.434, 24.356], [2.197, 0.401, 20.049], [5.469, 3.239, 20.696], [9.042, 9.682, 24.366], [5.537, 9.682, 24.369], [5.534, 8.312, 22.896], [3.647, 4.464, 20.245], [3.783, 9.72, 22.412], [7.674, 0.733, 18.371], [0.289, 1.944, 22.607], [3.78, 5.722, 23.99], [2.037, 3.062, 22.893], [0.433, -0.506, 20.266], [0.288, 9.722, 22.408], [0.282, 7.196, 22.6], [5.54, 1.624, 24.416], [2.029, 6.875, 24.42], [9.017, 3.617, 20.712], [4.889, 5.579, 17.848], [7.323, 0.49, 15.515], [3.788, 0.475, 23.996], [5.652, 7.369, 16.895], [2.197, 5.911, 20.814], [2.144, 5.044, 18.657], [2.039, 1.624, 24.423], [5.534, 6.872, 24.418], [10.38, 6.24, 19.53], [7.254, 3.24, 18.801], [7.281, 5.725, 23.985], [10.683, 3.237, 18.724], [7.279, 4.47, 22.401], [5.669, 7.264, 19.021], [9.034, 8.312, 22.892], [0.288, 0.473, 23.996], [3.793, 3.005, 18.645], [4.71, 5.824, 15.6], [9.028, 7.574, 18.742], [7.29, 1.945, 22.602], [9.03, 6.874, 24.417], [5.623, 8.589, 20.783], [9.061, 0.758, 20.592], [2.032, 8.312, 22.893], [3.782, 7.195, 22.606], [0.442, 8.592, 18.81], [2.077, 3.274, 20.824], [2.033, 4.432, 24.367], [9.038, 1.625, 24.423], [8.997, 8.65, 20.643], [0.282, 5.726, 23.99], [1.469, 0.586, 14.202], [9.856, 4.422, 15.239], [9.236, 4.764, 14.329], [3.556, 0.968, 12.073], [9.984, 8.253, 15.088], [8.316, 0.085, 16.789], [9.57, 6.869, 16.842], [4.474, 3.496, 13.784], [9.546, 7.988, 16.166], [2.402, 7.927, 15.962], [2.926, 5.812, 13.514], [2.068, 7.211, 16.839], [8.934, 8.944, 16.994], [5.07, 6.23, 16.724], [5.287, 1.514, 16.778], [3.72, 8.128, 18.996], [3.604, 4.718, 14.617], [0.297, 1.006, 17.278], [-0.045, 4.054, 16.182], [1.361, 1.699, 13.898], [5.37, 0.446, 19.81], [1.233, 2.818, 13.603], [2.694, 3.998, 15.911]]}, "run_times": ["melt and quench of 2 cells with the learned potential PET-MAD, 64 runs (167 atoms): 2,160 to 5,905 s each on 4 vCPUs (AMD EPYC, Intel Xeon).", "r²SCAN relaxation, 125 runs (167 atoms): 148 to 845 s each on 16 vCPUs (AMD EPYC, Intel Xeon).", "HSE06 single point, 4 runs (167 atoms): 375 to 515 s each on 16 vCPUs (AMD EPYC)."]}